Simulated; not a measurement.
{"formula": "C11H11NO2", "space_group": "P2_1/m", "property": "relaxed structure and formation energy", "method": {"name": "r²SCAN+rVV10", "program": "dft", "known_error": "On molecular and organic crystals with hydrogen in our tests, none with a Hubbard U, it put 14 formation energies 0.1 eV per atom below their measured enthalpies, and made volumes 5% too small, on average. Its competing phases and elements may have used any of our builds. Put on one zero, their energies agreed within 0.13 meV per atom in nine of ten, but about one magnetic run in fifty ended in another state."}, "notes": ["The hull is built from a list of measured and predicted phases of these elements, in the same method. Most of those were relaxed by a learned potential and then loosely by DFT, which in a few left the potential's cell as it was.", "The formation energy leaves out zero-point energy, which matters with so much hydrogen.", "The cohesive energy is relative to free atoms, and not to free molecules.", "An organic compound can lie far above the hull and still keep, since its bonds change only over high barriers.", "The groups are judged by their atoms' distances, and leave out bonds to metals.", "A label such as C1 counts that element's sites, in the structure's order.", "The formation energy is relative to graphite, H₂ molecules, O₂ molecules and N₂ molecules.", "Our list of phases has no other structure of this formula, so none was compared.", "In a crystal of molecules, the gap in r²SCAN+rVV10 was typically 35 to 45% narrower than by G₀W₀ in our tests."], "values": {"formation_energy_eV_per_atom": -0.131, "energy_above_hull_meV_per_atom": 237, "cohesive_energy_eV_per_atom": 4.97, "band_gap_eV": 3.12, "gap_is_direct": false, "least_direct_gap_eV": 3.17, "density_g_per_cm3": 1.41, "volume_Å3_per_atom": 8.92, "magnetic_order": "none", "covalent_groups_of_non_metals_per_formula_unit": {"C11H11NO2": 1}, "dimensions_of_bonding": 0, "is_polar": false, "nearest_neighbours_Å": {"C–H": 1.08, "C–O": 1.21, "C–N": 1.29, "C–C": 1.38}, "neighbours": {"C1, C2, C3, C4 and C9": "1 H at 1.08 Å and 2 C at 1.38 to 1.40 Å (C–C–C 119 to 121°)", "C5": "4 C (1 at 1.50, 1 at 1.51 and 2 at 1.53 Å)", "C6": "3 C (2 at 1.40 and 1 at 1.46 Å)", "C7": "1 N at 1.29 Å and 2 C at 1.46 and 1.50 Å", "C8": "2 O at 1.21 and 1.36 Å (122° apart) and 1 C at 1.51 Å", "C10": "3 H at 1.09 Å and 1 C at 1.53 Å", "H1, H2, H3, H4, H5, H6, H7 and H8": "1 C at 1.08 to 1.09 Å", "O1": "1 C at 1.36 Å and 1 N at 1.43 Å (C–O–N 110°)", "O2": "1 C at 1.21 Å", "N": "1 C at 1.29 Å and 1 O at 1.43 Å (C–N–O 109°)"}, "lowest_mixture_of_other_formulas": [{"formula": "C", "share_of_atoms": 0.4}, {"formula": "NH3·H2O", "space_group": "Pbca", "share_of_atoms": 0.28, "formation_energy_eV_per_atom": -0.675}, {"formula": "CH4", "space_group": "I-43m", "share_of_atoms": 0.2, "formation_energy_eV_per_atom": -0.258, "structure_is_from": "the Materials Project"}, {"formula": "H2O", "space_group": "R-3", "share_of_atoms": 0.12, "formation_energy_eV_per_atom": -1.067, "structure_is_from": "the Materials Project"}], "energy_above_that_mixture_meV_per_atom": 237}, "structure": {"cell": {"a": 6.313, "b": 6.62, "c": 10.704, "beta": 94.79}, "sites": [["C", "2e", 0.0281, 0.25, 0.0098], ["C", "2e", 0.6009, 0.25, 0.9236], ["C", "2e", 0.6589, 0.25, 0.0518], ["C", "2e", 0.7551, 0.25, 0.8384], ["C", "2e", 0.7947, 0.25, 0.3365], ["C", "2e", 0.8735, 0.25, 0.0965], ["C", "2e", 0.9375, 0.25, 0.2308], ["C", "2e", 0.9615, 0.25, 0.4466], ["C", "2e", 0.969, 0.25, 0.8826], ["C", "4f", 0.3421, 0.5594, 0.6559], ["H", "2e", 0.0887, 0.25, 0.8158], ["H", "2e", 0.1942, 0.25, 0.0442], ["H", "2e", 0.4339, 0.25, 0.8905], ["H", "2e", 0.5361, 0.25, 0.1165], ["H", "2e", 0.7122, 0.25, 0.7383], ["H", "4f", 0.2473, 0.077, 0.663], ["H", "4f", 0.4074, 0.5593, 0.5648], ["H", "4f", 0.474, 0.5605, 0.7281], ["O", "2e", 0.1574, 0.25, 0.4031], ["O", "2e", 0.938, 0.25, 0.5572], ["N", "2e", 0.1369, 0.25, 0.2687]], "relaxed_in": "r²SCAN+rVV10", "before_relaxation": {"source": "a measured one from the Crystallography Open Database", "space_group": "P2_1/m", "cell": {"a": 6.417, "b": 7.054, "c": 10.791, "beta": 93.62}, "sites": [["C", "2e", 0.0159, 0.25, 0.0115], ["C", "2e", 0.6076, 0.25, 0.9288], ["C", "2e", 0.6623, 0.25, 0.0548], ["C", "2e", 0.7552, 0.25, 0.845], ["C", "2e", 0.792, 0.25, 0.3381], ["C", "2e", 0.8671, 0.25, 0.098], ["C", "2e", 0.9296, 0.25, 0.2317], ["C", "2e", 0.9559, 0.25, 0.4442], ["C", "2e", 0.9593, 0.25, 0.8863], ["C", "4f", 0.3409, 0.5701, 0.6529], ["H", "2e", 0.0622, 0.25, 0.8294], ["H", "2e", 0.1566, 0.25, 0.038], ["H", "2e", 0.4672, 0.25, 0.9014], ["H", "2e", 0.5582, 0.25, 0.111], ["H", "2e", 0.7176, 0.25, 0.7604], ["H", "4f", 0.2549, 0.0395, 0.6628], ["H", "4f", 0.3993, 0.5657, 0.5732], ["H", "4f", 0.4515, 0.5717, 0.7171], ["O", "2e", 0.1477, 0.25, 0.3989], ["O", "2e", 0.9373, 0.25, 0.5538], ["N", "2e", 0.1251, 0.25, 0.2651]]}}, "measured": ["Measured at 295 K: a = 6.417 Å, b = 7.054 Å, c = 10.791 Å and β = 93.62° (Peng et al., ACS Catalysis, 2017; COD 4514248). The relaxed volume is 8.6% smaller. In the measured cell, the relaxed fractional coordinates put every atom but H within 0.09 Å of its measured place, and every H within 0.27 Å. A measured place of H is often rough, above all where it was found with X-rays, which hardly see H and put it too near the atom that it is bonded to."], "notes_on_the_results": {"notes": ["DFT reaches this structure both by itself and after a learned potential has taken the relaxation's first steps. No distortion of lower symmetry was looked for, except any that an order of spins or orbitals brings, so the crystal may be unstable against one.", "Its volume ends 9% smaller and its cell's b ends 6% shorter than in the measured structure from which it began. The calculation leaves out thermal and zero-point expansion.", "The strongest bonds, judged by their lengths, form separate C₁₁H₁₁O₂N groups, and the shortest contact between those is H–H at 2.04 Å. Between atoms other than H it is C–O at 3.31 Å.", "No moments survive from a start with parallel spins.", "The band gap is indirect, from the zone-boundary point k = (0, 0, 0.5) to the zone-boundary point k = (0.5, 0, 0). The least direct gap lies at the zone-boundary point k = (0.5, 0, −0.5). Here k is in the reciprocal axes of the conventional cell."]}, "run_times": {"relaxation_and_ground_state": ["The learned potential PET-MAD, first guess at the structure, which DFT may not use (50 atoms): 27 s on 4 vCPUs (AMD EPYC).", "r²SCAN+rVV10 single point, 2 runs (50 atoms, 24 k-points, spin-polarised): 11 to 14 s each on 16 vCPUs (Intel Xeon).", "r²SCAN+rVV10 relaxation, 5 runs (50 atoms): from 9 s (24 k-points, 2 steps) to 28 s (12 k-points, 8 steps) on 16 vCPUs (Intel Xeon), summing to 87 s.", "r²SCAN+rVV10 single point with band energies, 3 runs (50 atoms, 24 k-points): from 9 s (bands at 10 k-points) to 23 s (bands at 74 k-points) on 16 vCPUs (Intel Xeon), summing to 52 s.", "Together these used 46 vCPU-minutes."]}}